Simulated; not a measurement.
{"formula": "Rb2MnCl4", "space_group": "I4/mmm", "property": "electric field gradients and quadrupole couplings", "method": {"name": "r²SCAN+U+rVV10 (U = 1.7 eV on Mn)", "program": "dft", "known_error": "In our tests on 74 crystals, none a known magnet or with a U, 83 quadrupole couplings lay typically 10% from the measured ones, but small ones can be far off, and in four salts with nearly degenerate d orbitals Fe's Mössbauer splittings were mostly 1.6 to 3 times too large."}, "notes": ["The gradients are for atoms at rest. Vzz is the tensor's principal value of largest size. A coupling is the size of eQVzz/h, for the isotope's tabulated quadrupole moment Q (Stone, IAEA, INDC(NDS)-0833, 2021). A site's number counts its element's sites in the structure's order.", "The gradients are those of the magnetic state, whose order, uneven filling of the orbitals or slight distortion can give a site a gradient or an asymmetry that the structure's symmetry forbids. Where it makes a site's atoms differ, the largest is given. An NQR line leaves out the hyperfine field of that order, which would split it.", "The remaining notes are on the crystal's structure and ground state.", "In our tests on five chlorides and bromides, the gap in r²SCAN with a U was up to 1.5 eV too narrow.", "r²SCAN+U+rVV10 can choose the wrong magnetic order, or give one to a crystal that really has none."], "caution": "The crystal's structure or ground state is in some doubt; see the notes after the results.", "structure": {"cell": {"a": 5.015, "c": 16.096}, "sites": [["Rb", "4e", 0, 0, 0.3582], ["Mn", "2a", 0, 0, 0], ["Cl", "4c", 0, 0.5, 0], ["Cl", "4e", 0, 0, 0.1576]], "relaxed_in": "r²SCAN+U+rVV10 (U = 1.7 eV on Mn)", "starting_structure": "a measured one from the Crystallography Open Database"}, "values": {"sites": {"Rb": {"Vzz_1e21_V_per_m2": -1.11, "asymmetry": 0.0, "isotope": "87Rb", "quadrupole_coupling_size_MHz": 3.58, "highest_NQR_line_MHz": 1.79}, "Mn": {"Vzz_1e21_V_per_m2": -1.26, "asymmetry": 0.0, "isotope": "55Mn", "quadrupole_coupling_size_MHz": 10.0, "highest_NQR_line_MHz": 3.01}, "Cl1": {"Vzz_1e21_V_per_m2": 9.02, "asymmetry": 0.13, "Vzz_axis": "at right angles to c (towards a neighbouring Mn)", "isotope": "35Cl", "quadrupole_coupling_size_MHz": 17.8, "highest_NQR_line_MHz": 8.94}, "Cl2": {"Vzz_1e21_V_per_m2": 5.13, "asymmetry": 0.0, "Vzz_axis": "along c (towards a neighbouring Mn)", "isotope": "35Cl", "quadrupole_coupling_size_MHz": 10.1, "highest_NQR_line_MHz": 5.06}}}, "ground_state": {"method": "r²SCAN+U+rVV10", "program": "dft", "energy_above_hull_meV_per_atom": 0, "magnetic_order": "antiferromagnetic"}, "notes_on_the_results": {"notes": ["By Löwdin's projections, Cl1's p orbital along the axis of Vzz holds 1.82 electrons, and the two across it 1.95 each on average; Cl2's p orbital along the axis of Vzz holds 1.86 electrons, and the two across it 1.95 each on average. These counts move charge from anions to cations, so they compare only between sites with like neighbours, and to about 0.03 electron. In our tests an imbalance of under 0.2 electron followed the gradient poorly.", "The remaining notes are on the crystal's structure and ground state.", "Only estimates put some other structures of this formula higher, so one may still be lower. They rest on stored DFT results in the DFT code's r²SCAN+U, shifted by a fit to the scale of the DFT code's r²SCAN+U+rVV10. Only the shift depends on structures that a learned potential relaxed."]}, "run_times": {"this_property": ["r²SCAN+U+rVV10 single point with electric field gradients (14 atoms, 120 k-points, spin-polarised): 14 s on 16 vCPUs (AMD EPYC).", "r²SCAN+U+rVV10 single point (14 atoms, 120 k-points, spin-polarised): 21 s on 16 vCPUs (AMD EPYC).", "Together these used 9.3 vCPU-minutes."]}}